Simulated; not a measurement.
{"formula": "Sr3Cu2O4F2", "space_group": "I4/mmm", "property": "electric field gradients and quadrupole couplings", "method": {"name": "r²SCAN+U (U = 3 eV on Cu)", "program": "dft", "known_error": "In our tests on 74 crystals, none a known magnet or with a U, 83 quadrupole couplings lay typically 10% from the measured ones, but small ones can be far off, and in four salts with nearly degenerate d orbitals Fe's Mössbauer splittings were mostly 1.6 to 3 times too large."}, "notes": ["The gradients are for atoms at rest. Vzz is the tensor's principal value of largest size. A coupling is the size of eQVzz/h, for the isotope's tabulated quadrupole moment Q (Stone, IAEA, INDC(NDS)-0833, 2021). A site's number counts its element's sites in the structure's order.", "The gradients are those of the magnetic state, whose order, uneven filling of the orbitals or slight distortion can give a site a gradient or an asymmetry that the structure's symmetry forbids. Where it makes a site's atoms differ, the largest is given. An NQR line leaves out the hyperfine field of that order, which would split it.", "The remaining notes are on the crystal's structure and ground state.", "In our tests on ten oxides and oxychlorides of divalent Cu, the gap in r²SCAN with a U missed measured ones by 0.4 eV on average, and was from 1.0 too narrow to 0.4 too wide.", "r²SCAN+U can choose the wrong magnetic order, or give one to a crystal that really has none."], "caution": "The crystal's structure or ground state is in some doubt; see the notes after the results.", "values": {"sites": {"Sr1": {"Vzz_1e21_V_per_m2": -6.17, "asymmetry": 0.0, "isotope": "87Sr", "quadrupole_coupling_size_MHz": 45.5, "highest_NQR_line_MHz": 7.59}, "Sr2": {"Vzz_1e21_V_per_m2": -7.27, "asymmetry": 0.0, "isotope": "87Sr", "quadrupole_coupling_size_MHz": 53.6, "highest_NQR_line_MHz": 8.93}, "Cu": {"Vzz_1e21_V_per_m2": -5.19, "asymmetry": 0.0, "Vzz_axis": "along c", "isotope": "63Cu", "quadrupole_coupling_size_MHz": 27.6, "highest_NQR_line_MHz": 13.8}, "O": {"Vzz_1e21_V_per_m2": 11.1, "asymmetry": 0.48, "isotope": "17O", "quadrupole_coupling_size_MHz": 6.89, "highest_NQR_line_MHz": 1.98}, "F": {"Vzz_1e21_V_per_m2": -0.98, "asymmetry": 0.0}}}, "structure": {"cell": {"a": 3.884, "c": 20.152}, "sites": [["Sr", "2a", 0, 0, 0], ["Sr", "4e", 0, 0, 0.1686], ["Cu", "4e", 0, 0, 0.4152], ["O", "8g", 0, 0.5, 0.0863], ["F", "4e", 0, 0, 0.2912]], "relaxed_in": "r²SCAN+U (U = 3 eV on Cu)", "starting_structure": "a calculated one from the Open Quantum Materials Database"}, "ground_state": {"method": "r²SCAN+U", "program": "dft", "energy_above_hull_meV_per_atom": 30, "magnetic_order": "antiferromagnetic"}, "notes_on_the_results": {"notes": ["By Löwdin's projections, Cu's d orbitals hold 9.34 electrons, and dxy + dx²−y² − (dxz + dyz)/2 − dz² is −0.52, with z along the axis of Vzz. These counts move charge from anions to cations, so they compare only between sites with like neighbours, and to about 0.03 electron. A positive imbalance makes Vzz more positive, but uneven p orbitals, which aren't counted, often outweigh it.", "The remaining notes are on the crystal's structure and ground state.", "The electrons with a U may settle in several states, and this is the lowest that a search found in this cell."]}, "run_times": {"this_property": ["r²SCAN+U single point with electric field gradients (22 atoms, 128 k-points, spin-polarised): 1.8 min on 16 vCPUs (AMD EPYC).", "r²SCAN+U single point (22 atoms, 128 k-points, spin-polarised): 2.7 min on 16 vCPUs (AMD EPYC).", "Together these used 71 vCPU-minutes."]}}